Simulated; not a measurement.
{"reaction": "[RuO(O₂)(OH)₂(H₂O)] + H₂O₂ ⇌ [RuO(HO₂)(O₂)(OH)(H₂O)₂]", "what": "Exchange of hydroxide, oxide or water for H₂O₂, to give Ru(VI) with 2 × peroxide, at a net charge of 0", "ligand": {"name": "peroxide", "as_a_neutral_molecule": "H₂O₂", "SMILES_without_its_movable_protons,_and_with_its_donors_numbered": "[O-:1][O-:2]"}, "about": "An equilibrium in water at 25 °C and infinite dilution, of the sort that decides what wet etches, cleans and polishes dissolve and keep in solution. A complex here has one central atom, and is given in its lowest form found, with whatever number of bound waters that has. Ions and ligands are crossed to fill series, so many of these species would really precipitate, polymerise or react further, or form too slowly to be seen, and none of that is considered.", "series": ["Exchange of hydroxide, oxide or water for H₂O₂, to give M(VI) with 2 × peroxide, at a net charge of 0", "Exchange of hydroxide, oxide or water for L, with a charge of 0, to give Ru(VI) with 2 × L, at a net charge of 0", "Exchange of hydroxide, oxide or water for H₂O₂, to give Ru(VI) with n × peroxide, at a net charge of 0", "Exchange of hydroxide, oxide or water for H₂O₂, to give Ru(VI) with 2 × peroxide, at a net charge of q"], "method": {"solvent": "There are two models of the water, both inside a continuum. The fuller one gives each solute 12 explicit outer waters, beyond any that are bound to its centre. The other has no outer waters. The continuum has no hydrogen bonds, and hydrates small or highly charged ions too weakly, so without outer waters a reaction that neutralises charge is often too favourable by many powers of ten.", "structures": "The learned potential OrbMol-v2, with a cheap continuum and corrections from DFT, searched the number of bound waters, the donors, the protons' places, the shape and the conformation. The lowest forms were then relaxed in B3LYP-D4 by PySCF, in C-PCM water with SMD's radii, with def2-SVP on H to F, def2-TZVP on heavier atoms (less the main groups' f functions), and diffuse functions on N, chalcogens and halogens. They were ranked by their free energy in ωB97M-V, the main method, less 8 kJ/mol for each bound water, which is our estimate of its gain from outer waters. The lowest was given outer waters, as were any close second and any likely form with one or two more bound waters, which may last only among outer ones. The lowest of those was then taken, by that method and the potential's vibrations, or by DFT's own where those were in doubt. It's used in every method. The model with no outer waters uses the form from which that cluster was begun, which needn't be its own lowest. Except under its clusters, a species is described below as it is with no outer waters.", "outer_waters": "The learned potential searched about 250 arrangements of the outer waters on that form, and B3LYP-D4 relaxed the whole of the likeliest cluster in which the solute keeps its protons and ligands. Its vibrations are from one-sided differences of DFT's forces, less the potential's estimate of their anharmonic error. A solute X has the chemical potential of X(H₂O)₁₂, less that of (H₂O)₁₂ at a twelfth of the liquid's concentration. One minimum so stands for the liquid's many arrangements. Bound waters may come off as it relaxes, which leaves more than 12 outer ones, and those further ones are subtracted at water's own chemical potential. The solute's conformation isn't searched again among the waters, so it may keep an inner hydrogen bond that they would really open. A free ligand, or an ion with only water's ligands, usually has the mean of two or three independent searches. Any CCSD(T) value with outer waters is ωB97M-V's, plus what CCSD(T) changes in the reaction without them, in which each proton is for this counted as H₃O⁺ less H₂O. There is none if a species has another form among the waters.", "free_energies": "All methods share the terms for nuclear motion: a rigid rotor with B3LYP-D4's unscaled harmonic vibrations, from differences of its forces, with Grimme's free-rotor entropy for modes under about 100 cm⁻¹. Small imaginary wavenumbers, which waters' nearly free turns often give, count as real. The terms include the spin's multiplicity and the symmetry number, which for a complex and its clusters is that of its donors on the nearest ideal polyhedron, halved if it's chiral and its ligand isn't. A linear complex has the whole molecule's, if that is larger. Other forms, conformers and orbital degeneracy aren't counted. Solutes are at 1 mol/L, and water is the pure liquid.", "stand_ins": "So it searched again, with a closed-shell element standing in for the centre, for the outer waters of [RuO(O₂)(OH)₂(H₂O)], and for the outer waters of [RuO(HO₂)(O₂)(OH)(H₂O)]. DFT relaxed both results with the real element, and the second was taken if it was clearly lower or a new form.", "energies": "Final energies are single points by PySCF, in the def2-TZVPD basis with density fitting, in SMD's continuum of water at 25 °C, with SMD18's radii for Br and I and at least 2 Å for each metal. Elements past Kr have def2's scalar-relativistic core potentials, and there is no other relativity, no spin–orbit coupling and no counterpoise correction. The second continuum is C-PCM, with 1.2 times the van der Waals radii (1.32 Å for H, and at least 2.4 Å for metals) and no surface tensions. The values in a vacuum are on the same structures. There most ions with two or more negative charges don't bind their last electrons, which only the basis holds in. Open shells are unrestricted. Several fillings of the centre's open shell were tried where its levels lie close. ", "water": "With outer waters, a water molecule's chemical potential is the step from (H₂O)₁₂ to (H₂O)₁₃, by the means of about 16 searches of each. Without them, it's that of one molecule in the continuum, at 55.34 mol/L.", "properties": "Charges, spins and Wiberg's bond orders are of ωB97M-V's orbitals in SMD, in intrinsic atomic orbitals that are built on the free atoms' Hartree–Fock orbitals. The frontier levels are that calculation's too, where the lowest empty one is often a diffuse state, and the dipole is about the centre of mass.", "tests": "Of 464 species that were searched again with twice the starts, 13 came out over 14 kJ/mol lower with outer waters, which is 2.5 powers of ten in a constant, and 13 as much higher. The largest fall was 25 kJ/mol. Of 925 searches of outer waters on ions that had several, 1 ended over 25 kJ/mol above their middle one, or the lower of two. Such a stray is left out, but wouldn't be noticed in a complex with a ligand, which nearly always has only one. In 189 reactions with no outer waters, ωB97M-V/def2-QZVPPD was 2.9 kJ/mol from the main method on average (4.2% of their free energies' mean size). In 189 reactions with no outer waters, ωB97M-V by Psi4 was 0.9 kJ/mol from the main method on average (1.3% of their free energies' mean size).", "runs": "The runs below include those on rival forms, whose warnings needn't apply to the forms that are used."}, "doubts": ["Some of these results are doubtful; see the notes after them."], "results": [{"model": "with 12 outer waters", "equation": "[RuO(O₂)(OH)₂(H₂O)] + H₂O₂ ⇌ [RuO(HO₂)(O₂)(OH)(H₂O)₂]", "known_error": "We found too few measured constants of this sort to check it. As a rough guide, this is the check of our binding constants. Against 553 binding constants that were measured, or follow from measured constants, ωB97M-V's values with 12 outer waters were 2.5 powers of ten off on average (50% of their mean size), with a mean error of +1.8.", "scatter": "Independent searches of one solute's outer waters scatter by about 6 kJ/mol, which here is a standard deviation of about 1.5 in the value.", "log₁₀ K of exchange": {"ωB97M-V": 1.6, "PBE0-D3(BJ)": 0.9, "r²SCAN-D4": 3.4}, "agreement": "The 3 methods agree in sign, and span 2.5, or 156% of ωB97M-V's value. They share the structures and the model of the water, whose errors aren't in that spread."}, {"model": "with no outer waters", "equation": "[RuO(O₂)(OH)₂(H₂O)] + H₂O₂ ⇌ [RuO(HO₂)(O₂)(OH)(H₂O)] + H₂O", "known_error": "We found too few measured constants of this sort to check it. As a rough guide, this is the check of our binding constants. Against 553 binding constants that were measured, or follow from measured constants, ωB97M-V's values with no outer waters were 9.3 powers of ten off on average (185% of their mean size), with a mean error of +9.3.", "log₁₀ K of exchange": {"ωB97M-V": 3.5, "PBE0-D3(BJ)": 4.8, "r²SCAN-D4": 7.5, "LC-ωPBE-D3(BJ)": 3.3}, "agreement": "The 4 methods agree in sign, and span 4.2, or 120% of ωB97M-V's value. They share the structures and the model of the water, whose errors aren't in that spread.", "in_another_continuum": {"ωB97M-V in C-PCM": 4.2}}], "free_energy's_parts_kJ_per_mol": {"ωB97M-V energy in a vacuum": -85.7, "ωB97M-V SMD solvation": 54.5, "B3LYP-D4 nuclear motion, with spin and symmetry": 11.2, "total with no outer waters": -20.0, "ωB97M-V change to the model with outer waters": 11.1, "total with 12 outer waters": -8.9}, "species": [{"species": "[RuO(O₂)(OH)₂(H₂O)]", "spin": "triplet", "spins_tried": ["triplet", "singlet"], "ωB97M-V_⟨S²⟩": 2.011, "coordination_number": 5, "shape": "trigonal bipyramidal", "opposite_each_other": ["H₂O and O of O₂"], "bonds_to_the_centre": [{"donor": "O of O₂", "B3LYP-D4_lengths_Å": [2.017], "ωB97M-V_bond_orders": [0.5]}, {"donor": "O", "B3LYP-D4_lengths_Å": [1.688], "ωB97M-V_bond_orders": [1.64]}, {"donor": "OH", "B3LYP-D4_lengths_Å": [1.871, 1.872], "ωB97M-V_bond_orders": [0.74, 0.74]}, {"donor": "H₂O", "B3LYP-D4_lengths_Å": [2.166], "ωB97M-V_bond_orders": [0.24]}], "ωB97M-V_charges_e": {"Ru": 1.65, "O₂": -0.56, "H₂O": 0.19, "O": -0.52, "OH, on average": -0.38}, "ωB97M-V_spin_on_the_centre": 0.52, "most_positive_proton": {"on": "O", "ωB97M-V_charge_e": 0.448, "B3LYP-D4_bond_length_Å": 0.974}, "ωB97M-V_levels_eV": {"highest filled": -9.227, "lowest empty": -1.461}, "ωB97M-V_dipole_D": 14.56, "ωB97M-V_SMD_solvation_energy_kJ_per_mol": -157.1, "B3LYP-D4_zero_point_energy_kJ_per_mol": 162.7, "symmetry_number": 1, "searched": {"relaxations by the learned potential": 264, "constitutions ranked by DFT": 47, "forms that DFT began to relax": 12}, "other_forms": [{"form": "[RuO(HO₂)(OH)₃]", "spin": "singlet", "shape": "trigonal bipyramidal", "donors": {"O of HO₂": 1, "OH": 3, "O": 1}, "the_ligands'_movable_protons_are_on": {"O": 1}, "free_energy_above_it_with_no_outer_waters_kJ_per_mol": {"ωB97M-V": 17.4, "PBE0-D3(BJ)": 2.7, "r²SCAN-D4": -37.5, "LC-ωPBE-D3(BJ)": 30.7}}], "forms_compared_with_outer_waters": {"about": "Each is from its own search, and as DFT left it. Their free energies are by ωB97M-V and the learned potential's vibrations, and are unsure by about 10 kJ/mol. ", "forms": [{"form": "[RuO(O₂)(OH)₂(H₂O)]", "spin": "triplet", "shape": "trigonal bipyramidal", "donors": {"O of O₂": 1, "H₂O": 1, "O": 1, "OH": 2}, "free_energy_kJ_per_mol": 0}, {"form": "[RuO(O₂)(OH)₂(H₂O)₂]", "spin": "triplet", "shape": "octahedral", "donors": {"O of O₂": 1, "H₂O": 2, "O": 1, "OH": 2}, "free_energy_kJ_per_mol": 67}]}, "its_clusters_with_outer_waters": [{"hydrogen_bonds_given_to_the_outer_waters": 4, "hydrogen_bonds_taken_from_them": 2, "ωB97M-V_charge_on_them_e": 0.26, "B3LYP-D4_bonds_to_the_centre_Å": {"O of O₂": [2.037], "O": [1.692], "OH": [1.867, 1.869], "H₂O": [2.114]}, "ωB97M-V_chemical_potential_less_that_with_no_outer_waters_kJ_per_mol": -12.2}]}, {"species": "H₂O₂", "spin": "singlet", "the_ligands'_movable_protons_are_on": {"O": 2}, "most_positive_proton": {"on": "O", "ωB97M-V_charge_e": 0.427, "B3LYP-D4_bond_length_Å": 0.975}, "ωB97M-V_most_negative_donor's_charge_e": -0.43, "ωB97M-V_levels_eV": {"highest filled": -11.226, "lowest empty": 1.436}, "ωB97M-V_dipole_D": 2.77, "ωB97M-V_SMD_solvation_energy_kJ_per_mol": -37.8, "B3LYP-D4_zero_point_energy_kJ_per_mol": 68.7, "symmetry_number": 2, "searched": {"relaxations by the learned potential": 88, "constitutions ranked by DFT": 1, "forms that DFT began to relax": 1}, "its_clusters_with_outer_waters": [{"hydrogen_bonds_given_to_the_outer_waters": 2, "hydrogen_bonds_taken_from_them": 3, "ωB97M-V_charge_on_them_e": 0.06, "ωB97M-V_chemical_potential_less_that_with_no_outer_waters_kJ_per_mol": 17.4}, {"hydrogen_bonds_given_to_the_outer_waters": 2, "hydrogen_bonds_taken_from_them": 3, "ωB97M-V_charge_on_them_e": 0.05, "ωB97M-V_chemical_potential_less_that_with_no_outer_waters_kJ_per_mol": 14.0}, {"hydrogen_bonds_given_to_the_outer_waters": 2, "hydrogen_bonds_taken_from_them": 3, "ωB97M-V_charge_on_them_e": 0.04, "ωB97M-V_chemical_potential_less_that_with_no_outer_waters_kJ_per_mol": 11.1}]}, {"species": "[RuO(HO₂)(O₂)(OH)(H₂O)]", "spin": "triplet", "spins_tried": ["triplet", "singlet"], "ωB97M-V_⟨S²⟩": 2.012, "coordination_number": 5, "shape": "trigonal bipyramidal", "opposite_each_other": ["H₂O and O of O₂"], "bonds_to_the_centre": [{"donor": "O of HO₂", "B3LYP-D4_lengths_Å": [1.866], "ωB97M-V_bond_orders": [0.74]}, {"donor": "O of O₂", "B3LYP-D4_lengths_Å": [2.016], "ωB97M-V_bond_orders": [0.49]}, {"donor": "O", "B3LYP-D4_lengths_Å": [1.689], "ωB97M-V_bond_orders": [1.64]}, {"donor": "OH", "B3LYP-D4_lengths_Å": [1.866], "ωB97M-V_bond_orders": [0.74]}, {"donor": "H₂O", "B3LYP-D4_lengths_Å": [2.149], "ωB97M-V_bond_orders": [0.25]}], "ωB97M-V_charges_e": {"Ru": 1.63, "O₂": -0.57, "HO₂": -0.35, "O": -0.5, "OH": -0.37, "H₂O": 0.17}, "ωB97M-V_spin_on_the_centre": 0.53, "the_ligands'_movable_protons_are_on": {"O": 1}, "most_positive_proton": {"on": "O", "ωB97M-V_charge_e": 0.444, "B3LYP-D4_bond_length_Å": 0.974}, "ωB97M-V_levels_eV": {"highest filled": -9.274, "lowest empty": -1.4}, "ωB97M-V_dipole_D": 9.63, "ωB97M-V_SMD_solvation_energy_kJ_per_mol": -109.6, "B3LYP-D4_zero_point_energy_kJ_per_mol": 171.7, "symmetry_number": 0.5, "searched": {"relaxations by the learned potential": 352, "constitutions ranked by DFT": 61, "forms that DFT began to relax": 18}, "other_forms": [{"form": "[RuO(O₂)₂(H₂O)₃]", "spin": "triplet", "shape": "octahedral", "donors": {"O of O₂": 2, "O": 1, "H₂O": 3}, "free_energy_above_it_with_no_outer_waters_kJ_per_mol": {"ωB97M-V": 25.9, "PBE0-D3(BJ)": 45.8, "r²SCAN-D4": 71.7, "LC-ωPBE-D3(BJ)": 22.0}}, {"form": "[RuO(HO₂)₂(OH)₂]", "spin": "singlet", "shape": "trigonal bipyramidal", "donors": {"O of HO₂": 2, "O": 1, "OH": 2}, "the_ligands'_movable_protons_are_on": {"O": 2}, "free_energy_above_it_with_no_outer_waters_kJ_per_mol": {"ωB97M-V": 30.4, "PBE0-D3(BJ)": 15.1, "r²SCAN-D4": -21.0, "LC-ωPBE-D3(BJ)": 43.6}}], "B3LYP-D4_harmonic_wavenumbers_cm⁻¹": "79 104 126 168 186 213 219 246 261 269 274 341 359 378 520 525 615 632 663 761 881 932 1028 1224 1354 1563 3652 3684 3691 3758", "B3LYP-D4_atoms_Å": "Ru 0.000 0.000 0.000; O 1.411 -2.178 1.081; O 1.192 -0.925 1.337; O -1.293 -1.277 0.427; O -2.527 -1.192 -0.297; O -0.006 1.409 0.931; O 1.274 -0.201 -1.349; O -1.246 0.894 -1.506; H -2.476 -1.972 -0.885; H 2.084 -0.651 -1.038; H -2.063 0.361 -1.571; H -0.846 0.904 -2.394", "forms_compared_with_outer_waters": {"about": "Each is from its own search, and as DFT left it. Their free energies are by ωB97M-V and the learned potential's vibrations, and are unsure by about 10 kJ/mol. ", "forms": [{"form": "[RuO(HO₂)(O₂)(OH)(H₂O)₂]", "spin": "triplet", "shape": "octahedral", "donors": {"O of O₂": 1, "O of HO₂": 1, "O": 1, "OH": 1, "H₂O": 2}, "the_ligands'_movable_protons_are_on": {"O": 1}, "free_energy_kJ_per_mol": 0}, {"form": "[RuO(HO₂)(O₂)(OH)(H₂O)]", "spin": "triplet", "shape": "trigonal bipyramidal", "donors": {"O of O₂": 1, "O of HO₂": 1, "O": 1, "OH": 1, "H₂O": 1}, "the_ligands'_movable_protons_are_on": {"O": 1}, "free_energy_kJ_per_mol": 4}]}, "its_clusters_with_outer_waters": [{"its_form_in_this_cluster": {"form": "[RuO(HO₂)(O₂)(OH)(H₂O)₂]", "spin": "triplet", "shape": "octahedral", "donors": {"O of O₂": 1, "O of HO₂": 1, "O": 1, "OH": 1, "H₂O": 2}, "the_ligands'_movable_protons_are_on": {"O": 1}}, "hydrogen_bonds_given_to_the_outer_waters": 4, "hydrogen_bonds_taken_from_them": 4, "ωB97M-V_charge_on_them_e": 0.16, "B3LYP-D4_bonds_to_the_centre_Å": {"O of HO₂": [1.909], "O of O₂": [2.05], "O": [1.694], "OH": [1.921], "H₂O": [2.105, 2.293]}, "ωB97M-V_chemical_potential_less_that_with_no_outer_waters_kJ_per_mol": 4.0}], "the_first_cluster's_B3LYP-D4_atoms_Å": "Ru 0.000 0.000 0.000; O 2.436 -0.166 1.512; O 1.150 -0.144 1.691; O -1.330 -0.894 1.037; O -2.522 -1.246 0.330; O -0.339 1.632 0.302; O 1.584 0.054 -1.087; O -1.214 -0.039 -1.720; H -2.434 -2.249 0.284; H 2.349 -0.002 -0.480; H -1.976 -0.612 -1.508; H -0.795 -0.349 -2.601; O 0.418 -2.218 -0.406; H -0.373 -2.803 -0.297; H 0.778 -2.411 -1.315; O 1.748 -3.498 1.687; H 2.409 -4.105 1.321; H 1.397 -3.004 0.910; O -0.620 -4.699 2.418; H -0.510 -5.660 2.474; H 0.280 -4.346 2.208; O -0.125 -0.661 -3.964; H -0.778 -0.501 -4.696; H 0.548 0.064 -4.003; O -2.028 -0.212 -5.824; H -2.578 0.530 -5.458; H -1.699 0.111 -6.676; O -3.507 1.803 -4.736; H -3.102 2.064 -3.865; H -4.402 1.501 -4.518; O -2.821 -5.636 -1.535; H -3.791 -5.615 -1.565; H -2.547 -5.488 -2.455; O 1.735 1.259 -3.498; H 2.617 1.110 -3.870; H 1.766 0.864 -2.589; O -1.790 -3.737 0.158; H -1.462 -4.187 0.978; H -2.164 -4.426 -0.440; O 1.279 -2.746 -2.898; H 0.980 -3.616 -3.204; H 0.751 -2.091 -3.414; O -4.321 0.707 1.174; H -5.228 0.366 1.189; H -3.768 -0.048 0.878; O -2.284 2.480 -2.412; H -1.861 1.641 -2.137; H -2.919 2.682 -1.683; O -4.021 2.991 -0.331; H -4.158 2.160 0.189; H -4.904 3.239 -0.643"}], "notes_on_the_results": {"doubts": ["[RuO(O₂)(OH)₂(H₂O)]: Its O₂ has a spin population of 1.0 in ωB97M-V, and so is largely a radical. The centre's oxidation state is only formal.", "[RuO(O₂)(OH)₂(H₂O)]: In a cluster with outer waters: Its O₂ has a spin population of 1.0 in ωB97M-V, and so is largely a radical. The centre's oxidation state is only formal.", "[RuO(HO₂)(O₂)(OH)(H₂O)]: Its O₂ has a spin population of 1.0 in ωB97M-V, and so is largely a radical. The centre's oxidation state is only formal.", "[RuO(HO₂)(O₂)(OH)(H₂O)]: In a cluster with outer waters: Its O₂ has a spin population of 1.0 in ωB97M-V, and so is largely a radical. The centre's oxidation state is only formal."]}, "run_times": ["a search by a learned potential (OrbMol-v2, with a cheap continuum), with single points and forces by B3LYP-D4 in C-PCM water in PySCF, 4 runs (14 to 15 atoms): 246 to 1,739 s each on 8 vCPUs (AMD EPYC, Intel Xeon).", "relaxation of the likeliest forms by B3LYP-D4 in C-PCM water, in PySCF, 4 runs (11 to 15 atoms): 234 to 1,314 s each on 8 vCPUs (AMD EPYC).", "a search by a learned potential (OrbMol-v2, with a cheap continuum), with single points by B3LYP-D4 in C-PCM water in PySCF, 2 runs (3 to 4 atoms): 18 to 24 s each on 8 vCPUs (AMD EPYC, Intel Xeon).", "relaxation of the likeliest forms by B3LYP-D4 in C-PCM water, in PySCF, 2 runs (3 to 4 atoms): 17 to 22 s each on 4 vCPUs (AMD EPYC).", "vibrations by B3LYP-D4 in C-PCM water, in PySCF, 3 runs (3 to 11 atoms): 5 to 286 s each on 4 vCPUs (AMD EPYC).", "def2-TZVPD single points in PySCF, in four functionals in SMD water, and in ωB97M-V also in C-PCM and a vacuum, 13 runs (3 to 15 atoms): 11 to 650 s each on 4 vCPUs (AMD EPYC, Intel Xeon).", "vibrations by B3LYP-D4 in C-PCM water, in PySCF, 4 runs (11 to 15 atoms): 96 to 170 s each on 16 vCPUs (AMD EPYC).", "a search for forms with more bound waters by a learned potential (OrbMol-v2, with a cheap continuum), with single points by B3LYP-D4 in C-PCM water in PySCF, 2 runs (14 to 15 atoms): 62 to 97 s each on 8 vCPUs (AMD EPYC, Intel Xeon).", "a search of outer waters by a learned potential (OrbMol-v2, with a cheap continuum), 7 runs (40 to 51 atoms): 629 to 1,136 s each on 32 vCPUs (AMD EPYC).", "relaxation with outer waters by B3LYP-D4 in C-PCM water, in PySCF, 11 runs (40 to 51 atoms): 251 to 2,129 s each on 16 vCPUs (AMD EPYC, Intel Xeon).", "a search of outer waters by a learned potential (OrbMol-v2, with a cheap continuum), with a closed-shell stand-in for the centre, 4 runs (47 to 51 atoms): 1,205 to 2,284 s each on 32 vCPUs (AMD EPYC).", "def2-TZVPD single points in PySCF, in three functionals in SMD water, 4 runs (47 to 51 atoms): 1,703 to 2,448 s each on 16 vCPUs (AMD EPYC).", "vibrations with outer waters by B3LYP-D4 in C-PCM water, in PySCF, 8 runs (40 to 51 atoms): 796 to 2,161 s each on 32 vCPUs (AMD EPYC).", "def2-TZVPD single points in PySCF, in three functionals in SMD water, 3 runs (40 atoms): 822 to 1,223 s each on 8 vCPUs (AMD EPYC)."]}